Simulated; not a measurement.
{"conductor": "NiSi (MnP type)", "space_group": "Pnma", "grain_boundary": "asymmetric 56° boundary (1 0 2)/(-4 3 -2)", "series": ["Asymmetric high-angle grain boundaries in NiSi (MnP type)"], "method_of_the_energies": "Plane-wave PAW DFT in our DFT code, at 0 K, without vibrations or spin–orbit coupling. The periodic cell has 304 atoms, and two boundaries about 16 Å apart, which an inversion makes alike. r²SCAN relaxed its atoms (to 0.015 eV/Å, on a coarser mesh, and without the program's test for saddles) and its third vector. The energies are single points on a mesh of 16 k-points in the whole zone, in a single layer along the normal, with a Gaussian smearing of 0.15 eV extrapolated to none, and with the search for lower electronic states on. Those in PBEsol and RPBE are on r²SCAN's structures, scaled evenly to each method's own bulk volume. The plane waves fade out smoothly around 480 eV in r²SCAN, 450 eV in PBEsol and 450 eV in RPBE. The boundary's energy is the excess over the perfect crystal, strained as each grain is, on the same k-points in the plane, so that much of their error cancels.", "method_of_the_resistance": "Landauer transmission at zero bias between two semi-infinite perfect crystals, from plane-wave PAW DFT in our DFT code, in r²SCAN, PBEsol and LAK (the meta-GGA of Lebeda, Aschebrock and Kümmel), all on one structure. The junction's potential comes from a slab of 453 atoms, with about 15 Å or more of each crystal, k-points that span 38 Å or more, a Gaussian smearing of 0.1 eV and no search for lower electronic states. Each crystal's potential comes from a bulk run of its own. The plane waves fade out smoothly around 480 eV in r²SCAN, 360 eV in PBEsol and 570 eV in LAK. The conductance per area, G, is averaged over the electrons' energies at 300 K, with the atoms at rest, and is summed over 42 inequivalent k-points in r²SCAN, on a fixed mesh of 10×8. With G₁ and G₂ the perfect crystals' ballistic conductances, the specific resistance is 1/G − (1/G₁ + 1/G₂)/2, a formula that takes the arriving electrons' directions to be randomised. 1 fΩ m² is 10⁻¹⁵ Ω m². The junction is one boundary of the periodic cell, cut midway to the next on each side, and not relaxed again. The program's second, refined self-consistent run was left out.", "structure_found_by": "Learned potentials only proposed the structures. 4 independent searches, and one more from their best, made 7,995 trials on the learned PET-MAD-XS, many with annealing, that varied the grains' slide and the boundary's number of atoms, and exchanged unlike atoms, at the crystal's own composition. The learned PET-MAD ranked the best, and another learned potential annealed the lowest again. r²SCAN relaxed 20 candidates, and this is the lowest that ended soundly, as the relaxation's mesh ranked them. No larger repeat was tried, and the search kept the boundary to a layer about 10 Å thick.", "tests": "These tests began from our usual meshes, which have a single layer of k-points along the normal. We tested one randomly drawn high-angle boundary in each of nine conductors, in r²SCAN. Grains about 1.7 times as thick changed the energy by at most 3%. Outside MoSi2, they changed the resistance by 4% in Cu and by under 2% in the rest. In six, 18 Å of each crystal in place of 11, and a finer sum over k-points, each changed the resistance by under 1%. MoSi2's changed by 7% with a longer slab and by 2% with a finer sum. Searches twice as long, from other seeds, changed the energy by at most 1.9% for eight boundaries in elemental metals and eight in compounds, but two of their resistances by 5 and 9%. For one boundary each in CoAl, RhAl, IrAl, NiSi and NiSi2, 22 Å of each crystal in place of 15 changed the resistance by at most 0.4%, though a crystal's potential had strayed by up to 0.5 eV. On 15 ordered grain boundaries in 11 conductors, 25 Å of each crystal in the slab changed the resistance by at most 0.5%. As a second code, SIESTA with TBtrans repeated 21 of our smaller general boundaries and faults in PBEsol, on the same structures and by the same formula. Of those, 9 had guests, and all were drawn at random. Our DFT code's whole resistance differed from SIESTA's by a median 0.9%, and by at most 19%.", "lab_check": "We found no usable measurement of the resistance of a boundary or fault in such a compound. On elemental metals' clean boundaries this method missed its lab check, as in earlier studies, since real polycrystals resisted up to several times as much. These energies haven't been compared with measurements.", "geometry": {"chosen": "At random, from the boundaries with unlike planes on the two sides that fit a small periodic cell, are turned by over 15° and lie over 10° from a symmetric one. It stands for a general boundary, but isn't a draw from a real film's.", "lower grain": {"plane": "(1 0 2)", "along_x": "[0 -1 0]"}, "upper grain": {"plane": "(-4 3 -2)", "along_x": "[-1 -2 -1]"}, "disorientation_deg": 56, "that_smallest_equivalent_rotation's_axis_from_the_boundary's_normal_deg": 90, "largest_strain_of_either_grain_in_the_plane_percent": 0.75, "r²SCAN_lattice_constants_A": [5.111, 3.345, 5.569]}, "doubts": ["Some of these results are doubtful; see the notes after them."], "energy_J_m2": {"r²SCAN": 1.15, "PBEsol": 1.13, "RPBE": 1.01}, "resistance": {"r²SCAN": {"specific_resistance_fOhm_m2": 2.58, "conductance_per_fOhm_m2": 0.2344, "perfect_crystal's_ballistic_conductance_per_fOhm_m2": {"lower grain": 0.575, "upper grain": 0.613}, "percent_of_channels_reflected": {"lower grain": 59.2, "upper grain": 61.8}, "percent_that_must_reflect_for_want_of_a_channel_at_the_same_wavevector_of_this_cell": {"lower grain": 3.0, "upper grain": 9.0}, "change_in_the_resistance_on_every_other_k_point_percent": -1.9}, "PBEsol": {"specific_resistance_fOhm_m2": 2.46, "conductance_per_fOhm_m2": 0.2423, "perfect_crystal's_ballistic_conductance_per_fOhm_m2": {"lower grain": 0.581, "upper grain": 0.623}, "percent_of_channels_reflected": {"lower grain": 58.3, "upper grain": 61.1}, "percent_that_must_reflect_for_want_of_a_channel_at_the_same_wavevector_of_this_cell": {"lower grain": 2.0, "upper grain": 9.0}, "change_in_the_resistance_on_every_other_k_point_percent": -2.3}, "LAK": {"specific_resistance_fOhm_m2": 2.67, "conductance_per_fOhm_m2": 0.2292, "perfect_crystal's_ballistic_conductance_per_fOhm_m2": {"lower grain": 0.575, "upper grain": 0.607}, "percent_of_channels_reflected": {"lower grain": 60.2, "upper grain": 62.2}, "percent_that_must_reflect_for_want_of_a_channel_at_the_same_wavevector_of_this_cell": {"lower grain": 3.0, "upper grain": 9.0}, "change_in_the_resistance_on_every_other_k_point_percent": -1.7}}, "its_range_across_methods_as_percent_of_their_mean": 8.0, "resistivity_that_one_such_boundary_across_a_line_every_10_nm_would_add_uOhm_cm": {"r²SCAN": 25.8, "PBEsol": 24.6, "LAK": 26.7}, "resistance_over_that_of_a_wall_that_scatters_every_electron_at_random": {"r²SCAN": 1.5, "PBEsol": 1.5, "LAK": 1.6}, "copper_by_the_same_methods": {"of": "the mean of six asymmetric high-angle grain boundaries", "specific_resistance_fOhm_m2": {"r²SCAN": 0.185, "PBEsol": 0.184, "LAK": 0.19}, "this_one's_over_that": {"r²SCAN": 14, "PBEsol": 13, "LAK": 14}}, "another_form_of_this_boundary": {"about": "In r²SCAN, the highest form on which one of the searches ended, as the relaxation's mesh ranked them.", "energy_J_m2": 1.2, "specific_resistance_fOhm_m2": 2.56}, "the_boundary": {"about": "In r²SCAN, against the perfect crystal with as many atoms. An atom is disturbed if its dozen or so nearest neighbours lie, as a root mean square, over 0.23 Å from their places on either side, where one of the wrong element counts as missing.", "repeat's_area_A2": 117.6, "excess_volume_A3_per_A2": 0.15, "disturbed_atoms_per_nm2": 41.7, "thickness_of_their_layer_A": 6.8, "change_in_pairs_within_2.52_A_per_nm2": {"Si–Si": 2.6, "Si–Ni": -12.8, "Ni–Ni": 6.8}, "shortest_distances_A": {"Si–Si": {"here": 2.47, "in_the_bulk": 2.65}, "Si–Ni": {"here": 2.18, "in_the_bulk": 2.26}, "Ni–Ni": {"here": 2.33, "in_the_bulk": 2.64}}, "roomiest_hole's_distance_to_its_atoms_A": {"here": 2.1, "in_the_bulk": 1.93}}, "structure": {"repeat_in_the_plane_A": [[10.0638, 0.0, 0.0], [-3.4508, 11.6838, 0.0]], "lower_crystal": {"fills_the_heights_below_A": -0.153, "vectors_A": [[-3.3546, 0.0, 0.0], [0.0962, -11.6838, 0.0], [-0.0359, 4.5072, 2.4395]], "atoms_A": [["Ni", 2.443, 8.96, -0.279], ["Ni", 0.736, 12.481, -1.537], ["Ni", 0.719, 14.407, 0.279], ["Ni", 2.427, 10.886, 1.537], ["Si", 2.424, 11.348, -2.813], ["Si", 0.752, 10.655, -0.028], ["Si", 0.738, 12.019, 2.813], ["Si", 2.41, 12.712, 0.028]]}, "atoms_between_A": [["Si", -2.609, 10.656, -0.043], ["Si", 4.119, 10.66, -0.022], ["Si", 0.744, 10.656, -0.009], ["Si", 5.869, 1.028, 0.009], ["Si", 2.494, 1.024, 0.022], ["Si", 9.222, 1.028, 0.043], ["Ni", 4.163, 2.718, 0.265], ["Ni", 7.523, 2.727, 0.27], ["Ni", 0.818, 2.717, 0.271], ["Si", 7.481, 7.511, 0.371], ["Si", 0.781, 7.524, 0.388], ["Si", 4.126, 7.514, 0.392], ["Ni", 0.81, 5.313, 0.881], ["Ni", 7.503, 5.296, 0.901], ["Ni", 4.14, 5.298, 0.905], ["Ni", -0.953, 10.888, 1.536], ["Ni", 2.437, 10.886, 1.539], ["Ni", 5.792, 10.893, 1.554], ["Si", 5.804, 8.681, 2.074], ["Si", -0.914, 8.686, 2.085], ["Si", 2.456, 8.689, 2.092], ["Ni", 5.861, 1.779, 2.137], ["Ni", 2.496, 1.778, 2.16], ["Ni", 9.223, 1.776, 2.181], ["Si", 0.82, 3.487, 2.383], ["Si", 4.149, 3.465, 2.399], ["Si", 7.538, 3.462, 2.411], ["Si", -0.87, 5.529, 2.44], ["Si", 5.821, 5.52, 2.447], ["Si", 2.465, 5.551, 2.477], ["Ni", 7.49, 7.221, 2.701], ["Ni", 0.78, 7.237, 2.725], ["Ni", 4.133, 7.238, 2.735], ["Si", 4.185, 0.328, 2.794], ["Si", 7.551, 0.328, 2.828], ["Si", 0.834, 0.34, 2.85], ["Ni", -2.618, 9.821, 3.357], ["Ni", 0.751, 9.809, 3.361], ["Ni", 4.148, 9.798, 3.392], ["Ni", 5.835, 3.691, 3.943], ["Ni", -0.826, 3.688, 3.965], ["Ni", 2.465, 3.721, 3.965], ["Si", 5.872, 1.492, 4.466], ["Si", 2.512, 1.51, 4.517], ["Ni", 5.815, 6.301, 4.545], ["Ni", -0.848, 6.278, 4.556], ["Si", 9.211, 1.499, 4.575], ["Ni", 2.448, 6.281, 4.627], ["Si", 7.447, 7.991, 4.813], ["Si", 0.739, 7.98, 4.883], ["Si", 4.191, 7.967, 4.907], ["Si", 2.439, 10.002, 4.919], ["Si", -0.928, 10.061, 4.946], ["Si", 5.799, 10.046, 5.0], ["Si", 7.527, 4.794, 5.118], ["Ni", 4.211, 0.049, 5.119], ["Ni", 7.521, 0.053, 5.164], ["Si", 4.152, 4.817, 5.167], ["Ni", 0.855, 0.048, 5.201], ["Si", 0.808, 4.816, 5.313], ["Ni", 4.213, 2.559, 5.741], ["Ni", 0.846, 2.602, 5.83], ["Ni", 7.465, 2.551, 5.85], ["Ni", -1.01, 8.233, 6.381], ["Ni", 2.463, 8.142, 6.39], ["Ni", 5.89, 8.176, 6.579], ["Si", 5.942, 5.864, 6.818], ["Si", -0.829, 6.054, 6.87], ["Ni", 2.319, 10.72, 7.006], ["Si", 2.533, 5.92, 7.02], ["Ni", -0.76, 10.737, 7.134], ["Ni", 5.767, 10.69, 7.134], ["Si", 4.255, 0.829, 7.219], ["Si", 7.405, 0.778, 7.332], ["Ni", 4.237, 4.387, 7.344], ["Ni", 7.675, 4.48, 7.355], ["Si", 0.935, 0.721, 7.361], ["Si", 2.503, 2.856, 7.428], ["Si", 9.228, 2.77, 7.458], ["Si", 4.021, 9.15, 7.639], ["Si", 0.755, 8.949, 7.641], ["Ni", 0.71, 4.569, 7.653], ["Si", -2.526, 9.392, 7.802], ["Si", 5.893, 2.854, 7.831], ["Ni", 7.608, 7.1, 8.161], ["Ni", 9.285, 0.976, 8.754], ["Ni", 2.719, 0.977, 8.891], ["Si", 5.405, 7.26, 8.916], ["Ni", 3.03, 7.272, 8.975], ["Ni", 3.97, 11.015, 8.996], ["Ni", 5.949, 4.908, 9.059], ["Ni", 5.376, 0.91, 9.135], ["Si", 1.032, 6.166, 9.296], ["Si", 3.679, 5.103, 9.328], ["Si", 8.211, 5.213, 9.353], ["Si", 0.192, 10.624, 9.459], ["Ni", 2.216, 3.349, 9.651], ["Ni", -2.21, 10.74, 9.763], ["Ni", 0.834, 8.407, 9.86], ["Si", -1.47, 8.44, 9.924], ["Si", 3.071, 9.258, 9.977], ["Si", 5.692, 10.051, 10.063], ["Ni", -0.037, 4.438, 10.311], ["Si", 8.57, 2.597, 10.351], ["Si", 1.049, 1.387, 10.382], ["Ni", 7.017, 6.814, 10.553], ["Si", 3.954, 2.06, 10.604], ["Ni", 6.2, 2.813, 10.669], ["Si", 6.842, 0.621, 10.824], ["Ni", 4.832, 8.14, 10.992], ["Ni", 9.073, 0.38, 11.0], ["Ni", 1.739, 10.565, 11.174], ["Si", 3.16, 6.506, 11.317], ["Ni", 3.929, 4.202, 11.41], ["Si", 6.174, 4.919, 11.424], ["Ni", 2.946, 0.159, 11.564], ["Ni", 0.88, 6.492, 11.661], ["Si", -1.333, 5.663, 11.729], ["Si", 1.674, 4.266, 11.74], ["Si", -2.112, 10.128, 12.029], ["Ni", 0.044, 2.531, 12.086], ["Si", 0.912, 8.684, 12.211], ["Ni", -1.333, 7.879, 12.216], ["Si", 3.472, 9.345, 12.43], ["Si", 6.47, 7.946, 12.528], ["Ni", 5.703, 10.131, 12.531], ["Ni", 7.813, 3.739, 12.61], ["Ni", 4.849, 6.201, 12.82], ["Si", 6.184, 2.082, 12.888], ["Ni", 3.497, 11.542, 12.992], ["Ni", 3.883, 2.151, 13.09], ["Si", 1.697, 1.277, 13.155], ["Si", 9.222, 0.659, 13.171], ["Si", 1.162, 11.638, 13.176], ["Ni", 2.531, 7.463, 13.402], ["Ni", -0.429, 9.9, 13.59], ["Si", 3.94, 4.313, 13.79], ["Si", 0.94, 5.71, 13.807], ["Ni", 1.706, 3.459, 13.877], ["Si", 6.486, 4.986, 14.01], ["Ni", -1.342, 5.83, 14.058], ["Si", -0.583, 3.58, 14.118], ["Ni", -2.665, 11.121, 14.244], ["Ni", 7.843, 1.875, 14.473], ["Si", -1.319, 8.03, 14.618], ["Si", 5.785, 9.359, 14.625], ["Ni", 6.525, 7.148, 14.679], ["Ni", 3.485, 9.499, 14.784], ["Si", 1.219, 8.708, 14.822], ["Si", 4.232, 7.254, 14.865], ["Ni", 5.567, 3.115, 14.966], ["Ni", 2.635, 5.51, 15.265], ["Si", 3.954, 1.41, 15.319], ["Si", 3.51, 11.668, 15.388], ["Ni", 1.269, 10.88, 15.412]], "upper_crystal": {"fills_the_heights_above_A": 15.539, "vectors_A": [[-10.0638, 0.0, 0.0], [3.4508, -11.6838, 0.0], [-5.2471, 3.6712, 0.8062]], "atoms_A": [["Ni", 2.133, 14.801, 15.008], ["Ni", 1.276, 10.843, 15.462], ["Ni", -0.392, 9.878, 13.652], ["Ni", 0.464, 13.836, 13.197], ["Si", 3.516, 11.67, 15.431], ["Si", 0.521, 13.075, 15.371], ["Si", -1.775, 13.01, 13.229], ["Si", 1.219, 11.604, 13.288]]}}, "notes_on_the_results": {"doubts": ["Fewer than two of the independent searches ended on a form that r²SCAN puts within 0.03 J/m² of this one, so a lower one may well exist.", "In r²SCAN and PBEsol: a crystal's potential in the slab strays from its bulk's by over 0.15 eV somewhere, so the slab may be too short."]}, "run_times": ["r²SCAN relaxation of the bulk, in our DFT code (8 atoms): 39 s on 16 vCPUs (AMD EPYC).", "r²SCAN relaxation of the two strained crystals, in our DFT code (8 atoms): 45 s on one H200.", "search for the boundary's low forms, on the learned potentials PET-MAD-XS and PET-MAD, 5 runs: 7,307 to 7,415 s each on 32 vCPUs (Intel Xeon).", "anneals by molecular dynamics, and relaxations with a learned potential, and not DFT, 3 runs (300 to 316 atoms): 406 to 426 s each on one shared H100.", "r²SCAN relaxation of a form of the boundary, in our DFT code, 20 runs (300 to 316 atoms): 15 to 31 s each on one H100.", "r²SCAN single points of the grains' perfect crystals, in our DFT code, 2 runs (8 atoms): 8 to 15 s each on one H100.", "r²SCAN single point of the bicrystal, in our DFT code, 2 runs (300 to 304 atoms): 62 to 72 s each on one H100.", "PBEsol relaxation of the bulk, in our DFT code (8 atoms): 23 s on 16 vCPUs (AMD EPYC).", "PBEsol single point of the bicrystal, in our DFT code (304 atoms): 37 s on one H100.", "PBEsol single points of the grains' perfect crystals, in our DFT code (8 atoms): 11 s on one H100.", "RPBE relaxation of the bulk, in our DFT code (8 atoms): 23 s on 16 vCPUs (AMD EPYC).", "RPBE single point of the bicrystal, in our DFT code (304 atoms): 38 s on one H100.", "RPBE single points of the grains' perfect crystals, in our DFT code (8 atoms): 16 s on one H100.", "r²SCAN transmission in our DFT code, 2 runs (445 to 453 atoms): 219 to 229 s each on one H100.", "PBEsol transmission in our DFT code (453 atoms): 175 s on one H100.", "LAK transmission in our DFT code (453 atoms): 295 s on one H100."]}